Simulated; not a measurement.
{"formula": "Cu2MnAl", "space_group": "Fm-3m", "property": "dilute substitutional solute", "of": {"solute": "Ir"}, "method": {"name": "r²SCAN supercell, relaxed in a fixed cell and corrected for its strain", "program": "dft", "known_error": "In pure non-magnetic metals, plain r²SCAN missed 22 measured heats of solution by 0.13 eV on average and up to 0.5, 32 changes of volume by 0.6 Å³ and up to 3.8, with transition metals' the worst, and 18 bindings with a vacancy by 0.07 eV and up to 0.2, and all three heats at saturation were 0.3 to 0.7 eV too high; no compound was checked; no magnet was checked in this functional."}, "notes": ["One atom of Ir took the place of one of Cu or Mn or Al in a ferromagnetic supercell of 64 atoms that repeats every 10.2 Å, and the atoms were relaxed in the fixed cell. Each of three unlike sites was calculated.", "The remaining notes are on the crystal's structure and ground state.", "r²SCAN can give a metal moments that are too large, or that the real one lacks, and can choose the wrong order."], "structure": {"cell": {"a": 5.907}, "sites": [["Cu", "8c", 0.25, 0.25, 0.25], ["Mn", "4a", 0, 0, 0], ["Al", "4b", 0.5, 0.5, 0.5]], "relaxed_in": "r²SCAN", "starting_structure": "a measured one from the Crystallography Open Database"}, "values": {"replaces": "Cu", "heat_of_solution_from_its_element_eV": -1.18, "chemical_potential_of_the_replaced_atom_for_that_heat_from_its_element_eV": -0.13, "heat_of_solution_at_saturation_eV": 0.65, "change_of_volume_Å3_per_solute_atom": 3.1, "solute_moment_μB": 0.3}, "ground_state": {"method": "r²SCAN", "program": "dft", "energy_above_hull_meV_per_atom": 0, "magnetic_order": "ferromagnetic"}, "notes_on_the_results": {"notes": ["Its heat of solution on Cu is −1.18 eV, counted from fcc Ir (space group Fm-3m), so dissolving it gives off heat. That is for the growth of the host that favours the solute most, with a chemical potential, counted from the element at 0 K, of −0.13 eV for Cu, in equilibrium with solid MnAl from the Materials Project. The heat would be 0.01 eV on Mn and 0.21 eV on Al, in the growth that favours each. So those differences needn't be site preferences. The Ir prefers the site of Cu to that of Mn by 1.20 eV where the host is grown poorest in Cu or Mn, and the site of Cu to that of Mn by 1.17 eV where it is poorest in Al. At saturation the heat on Cu is 0.65 eV, with chemical potentials, counted from the elements at 0 K, of −1.79 eV for Ir and −0.09 eV for Cu, in equilibrium with solid Cu₉Al₄ from the Materials Project, solid Mn₂Cu₃Al from the Materials Project and solid MnIr₂Al₄ from Alexandria. That heat depends on how stable solid MnIr₂Al₄ really is, for which only a predicted structure was used. The higher the heat at saturation, the less dissolves.", "With the Ir on Cu, relaxing moves the nearest atoms: 4 Mn by 0.07 Å outwards; 4 Al by under 0.01 Å; 6 Cu by 0.03 Å inwards. The Ir stays on the site, and as nearest neighbours has 4 Al at 2.55 Å, 4 Mn at 2.62 Å and 6 Cu at 2.92 Å. By the cell's stress and the host's bulk modulus, each atom of Ir would swell the crystal by 3.1 Å³, or 24% of a mean atom's volume. The Ir has a moment of 0.28 μB, along the host's. It changes the crystal's net moment by +0.53 μB.", "On Mn the Ir would change the volume by +0.1 Å³, has next to no moment, and has 8 Cu at 2.66 Å and 6 Al at 2.82 Å. On Al it would change the volume by +0.8 Å³, has a moment of 0.32 μB along the host's, and has 8 Cu at 2.64 Å and 6 Mn at 2.83 Å.", "No site between the atoms was calculated. Each cell was relaxed again after the Ir had been pushed 0.3 Å off its place, so that no symmetry could hold it. That gained no more than 0.02 eV. A lower form may still have been missed. Zero-point motion and the entropy of vibrations are left out."]}, "run_times": {"this_property": ["Choice of a supercell: 3 s on 16 vCPUs (AMD EPYC).", "r²SCAN single point, 3 runs (4 atoms, 3,456 k-points, spin-polarised): 12 to 14 s each on 4 vCPUs (AMD EPYC), summing to 38 s.", "r²SCAN single point, 9 runs (64 atoms, spin-polarised): from 19 s (3×3×3 k-mesh) to 3.1 min (6×6×6 k-mesh) on 16 vCPUs (AMD EPYC), summing to 9.2 min.", "r²SCAN relaxation in a fixed cell, 9 runs (64 atoms, 3×3×3 k-mesh, spin-polarised): from 32 s (4 steps) to 4.5 min (5 steps) on 16 vCPUs (AMD EPYC), summing to 14 min.", "Together these used 6.4 vCPU-hours.", "Its runs, timed or not, include those on the perfect crystal, but not any shared ones behind its elements' energies and its competing phases."]}}